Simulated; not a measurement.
{"formula": "Gd2Al3Ge4", "space_group": "Cmce", "property": "magnetic ground state among collinear orders", "method": {"name": "r²SCAN", "program": "dft", "known_error": "On compounds whose moments are Gd's in our tests, it told rightly whether a magnet has a net moment or is an antiferromagnet in 74 of 88, and gave a net moment to 14 of the 68 antiferromagnets. Its competing phases and elements may have used any of our builds. Put on one zero, their energies agreed within 0.13 meV per atom in nine of ten, but about one magnetic run in fifty ended in another state."}, "notes": ["The moments are spins alone, and a site's is that within a sphere whose radius is about 0.4 of its atom's shortest bond.", "A label such as Ge1 counts that element's sites, in the structure's order.", "The polarisation is averaged over about 0.1 eV.", "r²SCAN can choose the wrong magnetic order in a metal."], "caution": "Some of these results are doubtful; see the notes after them.", "structure": {"cell": {"a": 6.039, "b": 14.74, "c": 7.853}, "sites": [["Gd", "8f", 0, 0.1141, 0.4192], ["Al", "4a", 0, 0, 0], ["Al", "8e", 0.25, 0.2842, 0.25], ["Ge", "8e", 0.25, 0.4541, 0.25], ["Ge", "8f", 0, 0.1862, 0.0542]], "relaxed_in": "r²SCAN", "starting_structure": "a calculated one from the Materials Project"}, "values": {"magnetic_order": "ferromagnetic", "kind_of_order_is_decided_in_this_method": false, "net_moment_μB_per_formula_unit": 14.26, "magnetisation_T": 0.95, "site_moments_μB": {"Gd": 7.09, "Ge1": -0.04, "Ge2": -0.04}, "spin_polarisation_at_fermi_level_percent": 26, "list_of_orders": [{"order": "parallel spins", "energy_meV_per_magnetic_atom": 0}, {"order": "spins opposed in none of the Gd–Gd pairs at 3.60 Å, half at 4.02 Å and half at 5.18 Å", "energy_meV_per_magnetic_atom": 0.9}, {"order": "spins opposed in none of the Gd–Gd pairs at 3.60 Å, all at 4.02 Å and none at 5.18 Å", "energy_meV_per_magnetic_atom": 1.5}, {"order": "spins opposed in none of the Gd–Gd pairs at 3.60 Å, all at 4.02 Å and all at 5.18 Å", "energy_meV_per_magnetic_atom": 1.7}, {"order": "spins opposed in all of the Gd–Gd pairs at 3.60 Å, none at 4.02 Å and none at 5.18 Å", "energy_meV_per_magnetic_atom": 7.4}]}, "ground_state": {"method": "r²SCAN", "program": "dft", "energy_above_hull_meV_per_atom": 45}, "notes_on_the_results": {"notes": ["By their coarse meshes of k-points, the list's energies can be several meV off.", "The magnetic order is undecided, since the lowest states are too close to rank with confidence. One of them has opposed spins and no net moment, and the values are for another.", "This is the lowest state found from 11 collinear starts. The list's distances and energies, per Gd, are from rougher runs with fewer k-points, on the structure relaxed from parallel spins. With the two compared states relaxed and with the full k-points, the best other state lies 0.7 meV per Gd higher. The list leaves out further states, from +6.6 up."]}}